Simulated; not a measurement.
{"formula": "BaTiO3", "space_group": "P6_3/mmc", "property": "lattice thermal conductivity", "of": {"temperature_K": 300}, "method": {"name": "harmonic phonons by finite displacements in r²SCAN", "program": "Our DFT code for the forces and phonopy 4.13 for the interpolation, with our own scripts for the force constants and sums", "known_error": "In our tests of r²SCAN, 11 of 136 crystals with a measured structure had an imaginary mode, and in 7 crystals whose lowest mode was at 20i to 73i cm⁻¹, VASP's lay within 9 cm⁻¹ of it."}, "notes": ["The remaining notes are on the crystal's structure and ground state.", "A crystal with this formula and space group has been made, but this one began from another, predicted structure, and needn't have the same arrangement of atoms.", "The crystal lies 33 meV per atom above another structure of this formula, a measured one (COD 9016624) in space group R3m.", "The gap in r²SCAN is typically 20 to 30% too narrow, by our tests."], "caution": "Some of these results are doubtful; see the notes after them.", "values": {"conductivity_W_per_m_K": null}, "structure": {"cell": {"a": 5.757, "c": 9.467}, "sites": [["Ba", "2a", 0, 0, 0], ["Ba", "2c", "1/3", "2/3", 0.25], ["Ti", "4f", "1/3", "2/3", 0.6113], ["O", "6g", 0.5, 0, 0], ["O", "6h", 0.8149, 0.6298, 0.25]], "relaxed_in": "r²SCAN", "starting_structure": "a calculated one from the Alexandria database"}, "ground_state": {"method": "r²SCAN", "program": "our DFT code", "energy_above_hull_meV_per_atom": 33, "magnetic_order": "none"}, "notes_on_the_results": {"notes": ["No conductivity was calculated, since the Boltzmann equation needs every phonon to be real.", "There are imaginary modes at 2 of the 4 wavevectors that were calculated. The lowest calculated mode is 133i cm⁻¹ at Γ. It has 69% of its kinetic energy on Ti and 29% on O, and moves the atoms mostly perpendicular to c. Ti moves furthest. So the crystal would distort at 0 K, unless zero-point motion prevents it. Heat can make such a structure stable, which harmonic phonons can't show."]}, "run_times": {"this_property": ["Our DFT code, r²SCAN single point (20 atoms, 144 k-points): 57 s on 4 vCPUs (Intel Xeon).", "Our DFT code, r²SCAN single point, 35 runs: from 21 s (20 atoms, 144 k-points) to 92 s (40 atoms, 72 k-points) on 16 vCPUs (Intel Xeon), summing to 30 min.", "Our DFT code, r²SCAN DFPT permittivity and Born charges with their ground state (20 atoms, 75 k-points, further k-points of its own for the field's response): 33 s on 16 vCPUs (Intel Xeon).", "phonopy, phonon spectrum and thermal properties from given force constants (20 atoms): 3 s on 4 vCPUs (AMD EPYC).", "phonopy, phonon density of states from given force constants (20 atoms): 2 s on 4 vCPUs (AMD EPYC).", "Together these used 8.2 vCPU-hours."]}}